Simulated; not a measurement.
{"formula": "Sc4TiN4", "space_group": "I4/m", "property": "surface energy and work function", "of": {"face": "(1 1 0)", "termination": "half a plane of Ti, with ScN at 0.98 Å beneath it as cut"}, "method": {"name": "r²SCAN on a slab", "program": "dft", "known_error": "In our r²SCAN tests, work functions were 0.2 eV too low on average and up to 0.7 (37 faces of 16 crystals), and five elements' mean surface energies within 21% of measurement; compounds' are untested."}, "notes": ["The surface stress is rough: in our test on one face of a metal, it went from 0.8 to 1.9 N/m with the mesh and the thickness.", "The cut leaves half of one plane on each side, and a face that ends in a whole plane can have very different values.", "The cut breaks 26.9 Sc–Ti (3.05 to 3.22 Å), 17.9 Sc–Sc (3.11 to 3.26 Å), 9.0 Sc–N (2.19 Å) and 9.0 Ti–N (2.14 Å) bonds per nm², for the two new faces together.", "The slab is bare and stoichiometric. A learned potential (PET-OMat) chose its cut and starting positions, from which r²SCAN relaxed it. A reconstruction may have been missed, and no other thickness was tried."], "structure": {"cell": {"a": 7.015, "c": 4.5}, "sites": [["Sc", "8h", 0.1901, 0.3911, 0], ["Ti", "2a", 0, 0, 0], ["N", "8h", 0.0957, 0.7103, 0]], "relaxed_in": "r²SCAN", "starting_structure": "a calculated one from the Alexandria database", "slab": {"atoms": 54, "thickness_A": 14.9, "surface_cell": {"a": 5.45, "b": 8.38, "gamma": 78.1}}}, "values": {"surface_energy_J_per_m2": 2.2, "work_function_eV": 2.77, "tensile_surface_stress_averaged_over_directions_N_per_m": 0.3, "outer_atoms_move_out_from_slab_middle_A": {"Ti": -0.26}}, "ground_state": {"method": "r²SCAN", "program": "dft", "energy_above_hull_meV_per_atom": 69, "magnetic_order": "none"}, "notes_on_the_results": {"notes": ["Another cut of this face gives 2.17 J/m², as the mean of its two sides."]}, "run_times": {"this_property": ["The learned potential PET-OMat, first guess at the structure, which DFT may not use (9 atoms): 10 s on 4 vCPUs (AMD EPYC).", "The learned potential PET-OMat, screening and relaxations of candidate slabs, 3 runs (at most 112 atoms): from 34 s (1 face) to 2.9 min (14 faces) on 16 vCPUs, summing to 4.1 min.", "r²SCAN relaxation in a fixed cell (45 atoms, 36 k-points, cell with vacuum, 5 steps): 2.9 min on 4 vCPUs (Intel Xeon Platinum 8375C).", "r²SCAN single point, 2 runs: 2.3 min (45 atoms, 64 k-points, cell with vacuum) and 3.2 min (9 atoms, 1,856 k-points) on 4 vCPUs (Intel Xeon Platinum 8488C).", "r²SCAN relaxation in a fixed cell, 2 runs (cell with vacuum, 6 steps): 73 s (54 atoms, 35 k-points) and 79 s (27 atoms, 81 k-points) on 16 vCPUs.", "r²SCAN relaxation in a fixed cell (27 atoms, 49 k-points, cell with vacuum, 6 steps): 4 s on one H100 GPU.", "r²SCAN single point, 4 runs: from 43 s (27 atoms, 169 k-points, cell with vacuum) to 3.2 min (54 atoms, 70 k-points, cell with vacuum) on 16 vCPUs, summing to 5.9 min.", "r²SCAN single point, 2 runs: 1.7 min (27 atoms, 100 k-points, cell with vacuum) and 2.4 min (9 atoms, 1,800 k-points) on 4 vCPUs (Intel Xeon).", "Together these used 4.2 vCPU-hours and 4 s of an H100.", "These runs were for 4 cuts of its faces together."]}}